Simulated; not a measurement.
{"formula": "Cs2KCu2Cl6", "space_group": "C2/m", "property": "magnetic ground state among collinear orders", "method": {"name": "r²SCAN+U+rVV10 (U = 3 eV on Cu)", "program": "dft", "known_error": "It can choose the wrong order, or give one to a crystal that really has none, and on three antiferromagnets of divalent Cu in our tests, r²SCAN with a U made the strongest coupling 1.3 to 1.9 times the measured one. Its competing phases and elements may have used any of our builds. Put on one zero, their energies agreed within 0.13 meV per atom in nine of ten, but about one magnetic run in fifty ended in another state."}, "notes": ["The moments are spins alone, and a site's is that within a sphere whose radius is about 0.4 of its atom's shortest bond.", "A label such as Cl2 counts that element's sites, in the structure's order."], "caution": "Some of these results are doubtful; see the notes after them.", "structure": {"cell": {"a": 13.094, "b": 7.21, "c": 8.141, "beta": 117.12}, "sites": [["Cs", "4i", 0.2197, 0, 0.7121], ["K", "2a", 0, 0, 0], ["Cu", "4i", 0.4469, 0, 0.2977], ["Cl", "4i", 0.2596, 0, 0.1755], ["Cl", "8j", 0.0524, 0.2547, 0.3233]], "relaxed_in": "r²SCAN+U+rVV10 (U = 3 eV on Cu)", "starting_structure": "a calculated one from the Alexandria database"}, "values": {"magnetic_order": "ferromagnetic", "kind_of_order_is_decided_in_this_method": false, "net_moment_μB_per_formula_unit": 1.0, "magnetisation_T": 0.034, "site_moments_μB": {"Cu": 0.31, "Cl2": 0.05}, "spin_polarisation_at_fermi_level_percent": -100, "whole_band_gap_of_the_insulating_spin_eV": 4.53, "list_of_orders": [{"order": "parallel spins", "energy_meV_per_magnetic_atom": 0}, {"order": "spins opposed in none of the Cu–Cu pairs at 2.93 Å, all at 5.62 Å and all at 6.35 Å", "energy_meV_per_magnetic_atom": 0.0}, {"order": "spins opposed in none of the Cu–Cu pairs at 2.93 Å, none at 5.62 Å and all at 6.35 Å", "energy_meV_per_magnetic_atom": 0.2}, {"order": "spins opposed in none of the Cu–Cu pairs at 2.93 Å, all at 5.62 Å and none at 6.35 Å", "energy_meV_per_magnetic_atom": 0.3}, {"order": "spins opposed in all of the Cu–Cu pairs at 2.93 Å, all at 5.62 Å and none at 6.35 Å", "energy_meV_per_magnetic_atom": 0.3}]}, "ground_state": {"method": "r²SCAN+U+rVV10", "program": "dft", "energy_above_hull_meV_per_atom": 64}, "notes_on_the_results": {"notes": ["By their coarse meshes of k-points, the list's energies can be several meV off.", "The polarisation is averaged over about 0.1 eV, and is negative since it favours the minority spin.", "The magnetic order is undecided, since the lowest states are too close to rank with confidence. One of them has opposed spins and no net moment, and the values are for another.", "This is the lowest state found from 19 collinear starts. The list's distances and energies, per Cu, are from rougher runs with fewer k-points, on the structure relaxed from parallel spins. With the full k-points, and relaxed only where that promised a gain, the best other state lies 0.1 meV per Cu higher. The list leaves out further states, from +0.3 up.", "The electrons with a U may settle in several states, and this is the lowest that a search found in this cell.", "The ground state's Fermi level lies about 0.2 eV above a gap of about 0.7 eV, with 1 electron between them for every 11 atoms, and about 0.2 eV below a gap of about 3.5 eV, with 1 hole between them for every 11 atoms. It is a half-metal, with its gap in the majority spin.", "The crystal comes out as a metal with its U, which suits insulators: a U favours moments, and an order of charges or orbitals that would open a gap can be missed."]}}